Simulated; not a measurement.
{"formula": "GdCd4O(BO3)3", "space_group": "Cm", "property": "relaxed structure and ground state", "method": {"name": "HSEsol", "program": "dft", "in_general": "The crystal is relaxed with density functional theory in a plane-wave PAW code, using HSEsol, a hybrid of PBEsol with a quarter of exact exchange at short range, with spin. DFT starts from a learned potential's guess (PET-MAD or PET-OMat) where that lies near the starting structure, and from the starting structure too where the guess goes far. A few collinear magnetic orders are tried wherever a moment survives, and the relaxation keeps the starting symmetry unless such an order lowers it. All this is at 0 K, for perfectly ordered crystals, without zero-point energy, spin–orbit coupling, a Hubbard U or long-range dispersion forces. Here r²SCAN relaxes each crystal first and searches its magnetic orders. HSEsol then relaxes it again on a coarser k-mesh, and its energy is corrected to the usual mesh by the change that r²SCAN shows between the two. In HSE06, where we tested it, that leaves an error of about 2 meV per atom in an insulator, and up to 20 in a metal. Where both functionals give a crystal no moments and a gap of over 0.15 eV, and r²SCAN shows that the coarser mesh displaces its structure, that is corrected in the same way.", "caveats": ["HSEsol keeps HSE06's screening length, which HSE06's authors chose partly by its agreement with 13 solids' measured band gaps, and this crystal may have been among them."]}, "structure": {"cell": {"a": 7.859, "b": 15.57, "c": 3.501, "beta": 100.06}, "sites": [["Gd", "2a", 0.0014, 0, -0.0063], ["Cd", "4b", 0.1435, 0.3873, 0.3356], ["Cd", "4b", 0.2677, 0.1841, 0.6386], ["B", "2a", 0.3751, 0, 0.708], ["B", "4b", 0.4582, 0.3033, 0.0911], ["O", "2a", 0.2003, 0, 0.5834], ["O", "2a", 0.8212, 0, 0.4206], ["O", "4b", 0.0978, 0.1435, 0.0737], ["O", "4b", 0.2977, 0.3251, 0.8954], ["O", "4b", 0.4614, 0.0767, 0.7694], ["O", "4b", 0.48, 0.2319, 0.3189]], "relaxed_in": "HSEsol", "starting_structure": "a measured one from the Crystallography Open Database", "before_relaxation": {"space_group": "Cm", "cell": {"a": 7.992, "b": 15.777, "c": 3.494, "beta": 100.22}, "sites": [["Gd", "2a", 0, 0, 0], ["Cd", "4b", 0.1487, 0.3878, 0.3389], ["Cd", "4b", 0.2664, 0.1782, 0.6449], ["B", "2a", 0.3818, 0, 0.7086], ["B", "4b", 0.4558, 0.3014, 0.0906], ["O", "2a", 0.2108, 0, 0.5966], ["O", "2a", 0.8248, 0, 0.4146], ["O", "4b", 0.094, 0.1472, 0.0786], ["O", "4b", 0.2939, 0.3209, 0.8846], ["O", "4b", 0.4627, 0.0771, 0.7616], ["O", "4b", 0.4752, 0.2303, 0.2996]]}}, "values": {"volume_Å3_per_atom": 11.72, "density_g_per_cm3": 6.29, "formation_energy_eV_per_atom": -2.141, "band_gap_eV": 3.7, "least_direct_gap_eV": 3.77, "magnetic_order": "antiferromagnetic", "net_spin_moment_μB_per_formula_unit": 0.0, "largest_atomic_spin_moment_μB": 6.85}, "measured": ["Measured at an unlisted temperature: a = 7.992 Å, b = 15.777 Å, c = 3.494 Å and β = 100.22° (Zou et al., Journal of Materials Chemistry, 2012; COD 7208618). The relaxed volume is 2.7% smaller. In the measured cell, the relaxed fractional coordinates put every atom within 0.10 Å of its measured place."], "notes_on_the_results": {"notes": ["Relaxed GdCd₄O(BO₃)₃: space group Cm, 18 atoms in the primitive cell, 11.72 Å³ per atom, 6.29 g/cm³", "Neighbours: Gd has 6 O at 2.23 to 2.36 Å [GdO₆ octahedron, angles 75 to 104°; 2 more O at 3.15 Å]. Cd1 has 6 O at 2.23 to 2.33 Å [CdO₆ octahedron, angles 79 to 102°]. Cd2 has 7 O (5 at 2.25 to 2.37 and 2 at 2.68 to 2.76 Å) [1 more O at 2.91 Å]. B1 and B2 have 3 O at 1.36 to 1.38 Å. O1 has 1 B at 1.37 Å and 2 Gd at 2.30 and 2.36 Å. O2 has 2 Cd at 2.23 Å and 2 Gd at 2.23 and 2.24 Å. O3 has 1 B at 1.38 Å, 2 Cd at 2.27 and 2.28 Å and 1 Gd at 2.36 Å. O4 and O5 have 1 B at 1.37 Å and 3 Cd at 2.25 to 2.37 Å. O6 has 1 B at 1.36 Å and 4 Cd (2 at 2.25 to 2.29 and 2 at 2.68 to 2.76 Å). The shortest Cd–B distance is 2.71 Å, Cd–Cd 3.42 Å, Gd–Gd 3.50 Å and Gd–Cd 3.69 Å.", "Formation energy: −2.141 eV per atom, from ferromagnetic hcp Gd (space group P6_3/mmc), hcp Cd (space group P6_3/mmc), α-rhombohedral B (space group R-3m) and O₂ molecules.", "Magnetism: antiferromagnetic, with no net moment. Spins are opposed in all of the Gd–Gd pairs at 3.50 Å. The spins form alternating (001) layers, 3.4 Å apart. The moments within atomic spheres, whose radii are about 0.4 of each atom's shortest bond and so grow with it, are Gd ±6.85 μB. r²SCAN searched the magnetic orders from six collinear starts, and its best with opposed spins was then relaxed in HSEsol, as were parallel spins. In HSEsol it lies 1.5 meV per Gd below them. In r²SCAN itself, the best order with opposed spins lies 2.2 meV per Gd below parallel spins.", "r²SCAN had relaxed the crystal to 12.03 Å³ per atom.", "Band gap (HSEsol): 3.70 eV, indirect. The least direct gap is 3.77 eV. That is in the zone of the magnetic cell, which is twice as large as the crystal's primitive cell and folds its bands. On this structure r²SCAN's gap is 2.74 eV, and its least direct gap is 2.84 eV."]}, "run_times": {"this_calculation": ["r²SCAN single point, 6 runs (spin-polarised): from 13 s (18 atoms, 32 k-points, light settings) to 46 s (36 atoms, 12 k-points) on 4 vCPUs, summing to 2.7 min.", "r²SCAN single point, 9 runs (spin-polarised): from 9 s (36 atoms, 16 k-points, light settings) to 48 s (36 atoms, 96 k-points) on 16 vCPUs, summing to 3.5 min.", "r²SCAN relaxation (18 atoms, 48 k-points, spin-polarised, 6 steps): 37 s on 16 vCPUs (AMD EPYC).", "HSEsol single point, 4 runs (spin-polarised): from 1.9 min (18 atoms, 24 k-points) to 5.2 min (36 atoms, 12 k-points) on 16 vCPUs, summing to 14 min.", "PBEsol+U single point, 2 runs (spin-polarised): 7 s (18 atoms, 10 k-points) and 11 s (36 atoms, 6 k-points) on 4 vCPUs (AMD EPYC).", "HSEsol relaxation, 2 runs (spin-polarised, 7 steps): 17 min (18 atoms, 24 k-points) and 28 min (36 atoms, 12 k-points) on 16 vCPUs (Intel Xeon).", "r²SCAN single point with band energies, 3 runs (36 atoms, 96 k-points, spin-polarised): from 54 s (bands at 21 k-points) to 1.8 min (bands at 80 k-points) on 16 vCPUs (Intel Xeon), summing to 3.6 min.", "HSEsol single point with band energies (36 atoms, 3×3×3 k-mesh, bands at 1 k-point, spin-polarised): 6.7 min on 32 vCPUs (AMD EPYC).", "Together these used 22 vCPU-hours."]}}